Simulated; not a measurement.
{"formula": "Cu2InAlTe4", "space_group": "I-42m", "property": "Seebeck coefficient against doping and temperature", "of": {"carriers": "electrons"}, "method": {"name": "Boltzmann equation at a constant relaxation time, on HSE06's bands with spin–orbit coupling, as our own script fitted them to its levels and r²SCAN's", "program": "The DFT code and BoltzTraP2 26.3.1", "known_error": "In our tests on 16 doped crystals with gaps under 1 eV in r²SCAN, it missed 66 measured coefficients by 20 μV/K in the median, and nine in ten by under 70."}, "notes": ["BoltzTraP2 interpolated the bands from 185 k-points that symmetry leaves distinct, and misses further points near the edges by about 1 meV.", "Each mass is that of one parabolic band with as many electrons and the same conductivity or Seebeck coefficient.", "The values without an axis are for grains of all orientations side by side.", "While one sign of carrier conducts, the coefficient depends on how the relaxation time changes with energy, and not on its length. The second set of values has scattering in proportion to the density of states, which in doped crystals missed measurements by more, nearly always falling short, and sometimes had the wrong sign.", "The highest power factor is sought among the dopings of 10¹⁷ to 10²¹ per cm³ that give the coefficient the carriers' own sign, and leave the Fermi level within 0.5 eV of the gap.", "Doping only moves the Fermi level in the static crystal's bands, which is crude at 10²¹ per cm³. Phonon drag and polarons are left out, and whether the crystal can be so doped or so heated isn't calculated.", "The remaining notes are on the crystal's structure and ground state.", "r²SCAN+rVV10 puts Cu's and Ag's filled d levels too high, so such a compound's gap is typically 0.6 to 1.1 eV too narrow, and can close.", "With spin–orbit coupling a gap in r²SCAN+rVV10 is usually too narrow, so it needn't be nearer the real one than the gap without."], "values": {"net_doping_per_cm3": [1e+18, 1e+19, 1e+20, 1e+21], "seebeck_coefficient_microvolt_per_K": {"300 K": [-380, -189, -60, -23], "600 K": [-472, -278, -116, -47], "900 K": [-529, -341, -167, -69]}, "seebeck_coefficient_with_scattering_by_density_of_states_microvolt_per_K": {"300 K": [-332, -144, -26, 4], "600 K": [-412, -218, -56, 11], "900 K": [-459, -267, -88, 8]}, "seebeck_coefficient_by_axis_microvolt_per_K": {"a": {"300 K": [-382, -192, -62, -28], "600 K": [-476, -282, -121, -55], "900 K": [-537, -347, -174, -78]}, "c": {"300 K": [-374, -184, -54, 14], "600 K": [-461, -267, -102, 9], "900 K": [-506, -319, -140, -3]}}, "conductivity_over_relaxation_time_1e18_per_ohm_m_s": {"300 K": [0.13, 1.3, 12, 61], "600 K": [0.12, 1.2, 11, 59], "900 K": [0.11, 1.1, 9.8, 56]}, "conductivity_over_relaxation_time_by_axis_1e18_per_ohm_m_s": {"a": {"300 K": [0.14, 1.4, 13, 80], "600 K": [0.14, 1.4, 13, 78], "900 K": [0.13, 1.2, 11, 75]}, "c": {"300 K": [0.11, 1.1, 8.5, 22], "600 K": [0.096, 0.94, 7.7, 21], "900 K": [0.081, 0.78, 6.5, 20]}}, "undoped_seebeck_coefficient_microvolt_per_K": {"600 K": -346, "900 K": -233}, "undoped_seebeck_coefficient_with_scattering_by_density_of_states_microvolt_per_K": {"600 K": -609, "900 K": -416}, "undoped_seebeck_coefficient_by_axis_microvolt_per_K": {"a": {"600 K": -404, "900 K": -285}, "c": {"600 K": -203, "900 K": -96}}, "undoped_conductivity_over_relaxation_time_1e18_per_ohm_m_s": {"600 K": 0.00034, "900 K": 0.016}, "undoped_conductivity_over_relaxation_time_by_axis_1e18_per_ohm_m_s": {"a": {"600 K": 0.00036, "900 K": 0.017}, "c": {"600 K": 0.00029, "900 K": 0.013}}, "undoped_carriers_of_each_sign_per_cm3": {"600 K": 1800000000000000.0, "900 K": 9.5e+16}, "fermi_level_above_the_conduction_band_bottom_eV": {"300 K": [-0.05, 0.02, 0.17, 0.5], "600 K": [-0.15, -0.03, 0.15, 0.49], "900 K": [-0.29, -0.1, 0.12, 0.47]}, "conductivity_mass_in_electron_masses": {"300 K": [0.21, 0.21, 0.24, 0.47], "600 K": [0.23, 0.23, 0.26, 0.48], "900 K": [0.26, 0.26, 0.29, 0.5]}, "seebeck_mass_in_electron_masses": {"300 K": [0.41, 0.41, 0.44, 0.77], "600 K": [0.42, 0.43, 0.47, 0.79], "900 K": [0.47, 0.47, 0.51, 0.79]}, "highest_power_factor_over_relaxation_time_1e10_W_per_m_K2_s": {"300 K": 5.1, "600 K": 15, "900 K": 29}, "doping_at_that_power_factor_per_cm3": {"300 K": 2e+19, "600 K": 9e+19, "900 K": 4e+20}, "seebeck_coefficient_at_that_power_factor_microvolt_per_K": {"300 K": -132, "600 K": -123, "900 K": -103}, "gap_of_these_bands_eV": 1.0}, "structure": {"cell": {"a": 6.1, "c": 12.197}, "sites": [["Cu", "4d", 0, 0.5, 0.25], ["In", "2a", 0, 0, 0], ["Al", "2b", 0, 0, 0.5], ["Te", "8i", 0.2372, 0.2372, 0.3638]], "relaxed_in": "r²SCAN+rVV10", "starting_structure": "a calculated one from the Alexandria database"}, "ground_state": {"method": "r²SCAN+rVV10", "program": "dft", "energy_above_hull_meV_per_atom": 3, "magnetic_order": "none"}, "notes_on_the_results": {"notes": ["The bands are r²SCAN's, corrected by a fit to HSE06's own levels at 36 k-points. Near the edges the fit misses a point that is left out of it by about 7 meV, on average.", "The bands have a gap of 1.00 eV, against a gap of 0.51 eV in r²SCAN with spin–orbit coupling. HSE06 was made self-consistent on a thin k-mesh, which can widen a narrow gap by about 0.05 eV.", "Within 0.3 eV of their bottom, the conduction bands have minima at the zone-boundary point k = (0.5, 0.5, 0) (2 valleys), at Γ (one valley, 0.01 eV higher) and at the zone-boundary point k = (0, 0, 1) (one valley, 0.29 eV higher). Here k is in the reciprocal axes of the conventional cell. Valleys with a barrier of under 15 meV between them count as one.", "The undoped values hang on the gap, and the coefficient above all on the assumption that electrons and holes have the same relaxation time. At 600 and 900 K they hold only for a perfect crystal, since a real one's defects can outnumber so few carriers. At 300 K the gap is too wide for the sums to give them."]}, "run_times": {"this_property": ["r²SCAN single point, 2 runs (8 atoms): 9 s (75 k-points) and 13 s (200 k-points) on 4 vCPUs (AMD EPYC).", "r²SCAN single point with band energies, 2 runs (8 atoms, 5×5×5 k-mesh): 9 s (bands at 7 k-points) and 28 s (bands at 70 k-points) on 4 vCPUs.", "r²SCAN+SOC single point with band energies, 4 runs (8 atoms, 75 k-points): from 16 s (bands at 27 k-points) to 37 s (bands at 97 k-points) on 16 vCPUs (AMD EPYC), summing to 1.7 min.", "r²SCAN+SOC single point with band energies, 2 runs (8 atoms, 75 k-points): 26 s (bands at 5 k-points) and 32 s (bands at 6 k-points) on 4 vCPUs.", "Gaussian-process model of a hybrid's correction to the bands, 3 runs: 1 s each on 4 vCPUs (AMD EPYC), summing to 3 s.", "HSE06+SOC single point with band energies, 2 runs (8 atoms, 16 k-points, light settings): 2.4 min (bands at 13 k-points) and 2.4 min (bands at 18 k-points) on 16 vCPUs (AMD EPYC).", "BoltzTraP2, band interpolation and Boltzmann transport (8 atoms, 12 bands, 185 irreducible k-points): 9 s on 4 vCPUs (AMD EPYC).", "BoltzTraP2, band interpolation and search for valleys (8 atoms, 12 bands, 185 irreducible k-points): 7 s on 4 vCPUs (AMD EPYC).", "Together these used 1.9 vCPU-hours."]}}